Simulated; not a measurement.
{"formula": "Sc4Al3", "space_group": "P6/mmm", "property": "Bader charges", "method": {"name": "r²SCAN, with Bader's analysis of the density", "program": "our DFT code", "known_error": "In our tests on over 100 crystals, our DFT code's and VASP's mean charges of an element differed by 0.01 e in the median, and by about 0.3 e at most, in perchlorates, where our DFT code's match a calculation with all the electrons."}, "notes": ["Sites are numbered by element in the order of the structure's list, and are given only where an element's atoms differ by 0.05 e or more.", "A Bader charge is not an oxidation state: in a salt it's usually smaller, and in an alloy it also counts how the atoms share the space.", "Our own script averages the atoms' charges, and gives any maximum of the density on a bond between two like atoms of a non-metal or metalloid to those atoms.", "Electrons between the atoms, as in an electride, count as an atom's unless the density has a maximum there."], "caution": "The crystal's structure or ground state is in some doubt; see the notes after the results.", "values": {"mean_charges_e": {"Sc": 0.88, "Al": -1.18}, "charges_of_unlike_sites_e": {"Sc1": 1.2, "Sc2": 0.57}, "mean_basin_volumes_Å3": {"Sc": 16.5, "Al": 25.1}}, "structure": {"cell": {"a": 5.47, "c": 5.462}, "sites": [["Sc", "2c", "1/3", "2/3", 0], ["Sc", "2e", 0, 0, 0.2572], ["Al", "3g", 0.5, 0, 0.5]], "relaxed_in": "r²SCAN", "starting_structure": "a calculated one from the Alexandria database"}, "ground_state": {"method": "r²SCAN", "program": "our DFT code", "energy_above_hull_meV_per_atom": 92, "magnetic_order": "ferromagnetic", "kind_of_order_is_decided_in_this_method": false}, "notes_on_the_results": {"notes": ["The remaining notes are on the crystal's structure and ground state.", "The magnetic order is undecided, since the lowest states are too close to rank with confidence. DFT often gives a metal weak moments that the real one lacks, so this one's may not be real."]}, "run_times": {"this_property": ["Our DFT code, r²SCAN single point with Bader charges (7 atoms, 9×9×9 k-mesh, spin-polarised): 49 s on 4 vCPUs (Intel Xeon)."]}}